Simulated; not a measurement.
{"formula": "Cu2FeGeS4", "space_group": "I-4", "property": "orbital make-up of the electronic states", "method": {"name": "r²SCAN, with Löwdin's projections of the states", "program": "our DFT code", "known_error": "In our tests on 61 crystals, our DFT code and VASP agreed within 0.05 eV on a centre and 1 point on a share nine times in ten, but another choice of orbitals often changes a share by 10 to 60% of itself, and typically moves a centre by 0.1 eV, or by 0.3 for an early metal's d and 0.7 for a metal's p."}, "notes": ["Our DFT code projects the states on free atoms' orbitals, made orthogonal by Löwdin's method, and our own script averages over energy, so counts and shares are approximate.", "A shell's centre is the mean energy of the middle 80% of its filled states, over all its element's atoms, and its marks are the means around their 10% and 90% points. Its count includes its share of the bonds, so a formally empty shell has one too.", "Energies are from the valence-band top, and states are counted down to −12 eV, or −17 for Ge 4s, Ge 4p and S 3p. A shell may have gaps between its marks, so its centre is a mean and needn't be a level. Weight in a distant band can pull a mark far out, and the centre too.", "The shares of the highest filled and the lowest empty state are means over any states that are degenerate with them. Those within 0.3 eV can differ, since a flatter band nearby can outweigh that state.", "The rest of the states lies in shells that aren't named, such as most elements' outer s, or in no orbital, as between the atoms. Most metals' empty p shells aren't projected on, so their neighbours' counts and shares take in part of that weight.", "The remaining notes are on the crystal's structure and ground state.", "r²SCAN can choose the wrong magnetic order, or give one to a crystal that really has none."], "caution": "The crystal's structure or ground state is in some doubt; see the notes after the results.", "values": {"filled_shells": {"Cu 3d": {"electrons_per_atom": 9.7, "centre_eV": -2.07, "lower_mark_eV": -4.2, "upper_mark_eV": -0.9}, "Fe 3d": {"electrons_per_atom": 6.4, "centre_eV": -3.02, "lower_mark_eV": -5.2, "upper_mark_eV": -0.4}, "Ge 4s": {"electrons_per_atom": 1.3, "centre_eV": -10.67, "lower_mark_eV": -15.3, "upper_mark_eV": -4.9}, "Ge 4p": {"electrons_per_atom": 2.2, "centre_eV": null, "lower_mark_eV": null, "upper_mark_eV": -2.4}, "S 3p": {"electrons_per_atom": 4.8, "centre_eV": -4.33, "lower_mark_eV": -6.6, "upper_mark_eV": -1.1}}, "shares_within_0.3_eV_of_the_valence_band_top_percent": {"Fe 3d": 60, "S 3p": 17, "Cu 3d": 15, "Ge 4p": 2, "Ge 4s": 2, "the rest": 5}, "shares_within_0.3_eV_of_the_conduction_band_bottom_percent": {"Fe 3d": 74, "S 3p": 11, "Cu 3d": 4, "Ge 4s": 3, "Ge 4p": 1, "the rest": 7}, "shares_of_the_highest_filled_state_percent": {"Fe 3d": 62, "S 3p": 16, "Cu 3d": 14, "Ge 4p": 2, "Ge 4s": 1, "the rest": 5}, "shares_of_the_lowest_empty_state_percent": {"Fe 3d": 58, "S 3p": 15, "Ge 4s": 8, "Cu 3d": 5, "the rest": 13}}, "structure": {"cell": {"a": 5.264, "c": 10.653}, "sites": [["Cu", "2a", 0, 0, 0], ["Cu", "2c", 0, 0.5, 0.25], ["Fe", "2b", 0, 0, 0.5], ["Ge", "2d", 0, 0.5, 0.75], ["S", "8g", 0.2485, 0.2543, 0.6264]], "relaxed_in": "r²SCAN", "starting_structure": "a calculated one from the Alexandria database"}, "ground_state": {"method": "r²SCAN", "program": "our DFT code", "energy_above_hull_meV_per_atom": 0, "magnetic_order": "antiferromagnetic"}, "notes_on_the_results": {"notes": ["Part of Ge 4p lies far down, among the s bands, which pull its lower mark down to −14.2 eV, and can pull its centre too, which comes out at −7.25 eV, so neither is given as a value.", "The remaining notes are on the crystal's structure and ground state.", "Without a U, the gap in r²SCAN of a compound with moments on an open d shell can be several times too narrow."]}, "run_times": {"this_property": ["Our DFT code, r²SCAN single point with density of states (16 atoms, 90 k-points, 720-point k-mesh for the density of states, spin-polarised): 4.2 min on 16 vCPUs (AMD EPYC)."]}}